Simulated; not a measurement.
{"material": "Pm-3m ZrIr₃(110) on Pm-3m LiTl(110)", "family": "joints between two conductors", "design": {"substrate": "LiTl", "film": "ZrIr3", "fit": 1}, "method": "One abrupt interface between two stoichiometric slabs in vacuum, at 0 K, with the film strained to the substrate. Indices are on the axes of each space group's standard setting. Each crystal was relaxed beforehand in r²SCAN+rVV10 in VASP. The learned potential PET-MAD ranked its faces and endings, and with D3 chose the arrangement, and but for magnetic metals and some other magnets set the film's thinning and inner displacements and each slab's far face, which DFT holds as they are. r²SCAN+rVV10 in our DFT code (PAW, 480 eV, dipole correction) relaxed up to 6 Å on each side of the interface, and the same atoms of each slab alone, for up to three pairs of endings. The values are those of the pair with the highest work of separation less the cost of its two cuts, which is the potential's less what the bare slabs gain in DFT.", "check_against_measurements": {"summary": "The works were compared with published values for 30 pairs. The 6 pairs of solid elements, whose values rest on estimated surface energies, were 0.27 J/m² off (root mean square), but the 24 of a metal on a carbide, nitride or boride, mostly measured as liquid drops and then raised by 28% (the median by which the solid metals' calculated surface energies exceed their liquids' measured surface tensions), were 1.3 J/m² too high on average, and their differences hardly beat predicting none (1.15 against 1.26 J/m²). The work functions of 41 faces, nearly all of elements, were 0.31 eV off, and 0.11 eV too low on average. Works between other compounds, and the distance, are unchecked. About a fifth of the library was added after this comparison: most of its magnets, ordered alloys and semimetals, every crystal of over 24 atoms, and those with Pr, Nd or a noble gas.", "properties": {"work of separation": {"bar": "missed, with an error in a change of 1.18 J/m², against a bar of 0.45 and 1.44 for predicting no change", "least_change_taken_as_resolved": "1.45 J/m²"}, "contact potential": {"bar": "missed, with an error in a change of 0.41 eV, against a bar of 0.30 and 0.82 for predicting no change", "least_change_taken_as_resolved": "0.45 eV"}}}, "warnings": ["Nothing tests how far the two crystals would react in time, or whether this interface could be grown. Other faces, endings or oxygen contents can give very different values."], "substrate": {"formula": "LiTl", "space_group": "Pm-3m", "lattice_lengths_A": [3.43, 3.43, 3.43], "face": "(110)", "cells_in_the_ending": 1, "outer_planes_before_relaxing": "LiTl, LiTl at 2.4 Å", "on_the_relaxed_bare_face": "each element's outermost atom lies at a depth of 0.0 Å for Li and 0.3 Å for Tl", "bare_work_function_eV": 3.54}, "film": {"formula": "ZrIr3", "space_group": "Pm-3m", "lattice_lengths_A": [3.943, 3.943, 3.943], "face": "(110)", "cells_in_the_ending": 1, "outer_planes_before_relaxing": "Ir₂, ZrIr at 1.4 Å, Ir₂ at 2.8 Å", "on_the_relaxed_bare_face": "each element's outermost atom lies at a depth of 0.0 Å for Ir and 1.3 Å for Zr", "note": "The lattice lengths are the unstrained crystal's, and the bare levels the strained film's.", "bare_work_function_eV": 4.75}, "fit": "3 cells of ZrIr₃(110) on 4 of LiTl(110), with [1-11] along [001], in 66.5 Å² and 100 atoms; the film is strained by +0.4% and +0.4% in the plane and +0.0% along its normal", "values": {"work_of_separation_J_per_m2": 3.07, "shortest_distance_across_A": 2.49, "contact_potential_eV": 1.21}, "standard_errors": {}, "definitions": {"work_of_separation_J_per_m2": "The energy to part the interface into two relaxed slabs, with the film still strained.", "shortest_distance_across_A": "The shortest distance between an atom of the substrate and one of the film.", "contact_potential_eV": "The film's work function less the substrate's, on the bare faces that join."}, "search": ["the learned potential PET-MAD, with D3's dispersion, relaxed 32 placings of 2 pairs of endings, and has a work of separation of 3.20 J/m² for this one", "LiTl ends, before relaxing and in one cell of its face, in LiTl, LiTl at 2.4 Å", "ZrIr₃ ends, before relaxing and in one cell of its face, in Ir₂, ZrIr at 1.4 Å, Ir₂ at 2.8 Å"], "other_endings": ["in the same DFT with ZrIr₃ ending in ZrIr, Ir₂ at 1.4 Å, ZrIr at 2.8 Å, which ranks 0.91 J/m² behind: contact potential +0.40 eV and work of separation 2.17 J/m², with a bare work function of 3.94 eV for ZrIr₃ and Ir–Li nearest across (its joined cell's furthest atom, of Tl, moved 0.57 Å)"], "bonding": "shortest distance across 2.49 Å (Ir–Li, the film's atom first); contacts within 1.17 times their covalent radii and 0.7 Å of both atoms' shortest: Ir–Li 21.0 per nm² at 2.49–2.99 Å, Ir–Tl 19.5 per nm² at 2.72–3.03 Å, Zr–Tl 1.5 per nm² at 3.08 Å", "structure": {"cell_A": [[6.86, 0.0, 0.0], [0.0, 9.701, 0.0], [0.0, 0.0, 38.4]], "symbols": "Li Tl Li Tl Li Tl Li Tl Li Tl Li Tl Li Tl Li Tl Li Tl Li Tl Li Tl Li Tl Li Tl Li Tl Li Tl Li Tl Li Tl Li Tl Li Tl Li Tl Zr Ir Ir Ir Zr Ir Ir Ir Zr Ir Ir Ir Zr Ir Ir Ir Zr Ir Ir Ir Zr Ir Ir Ir Zr Ir Ir Ir Zr Ir Ir Ir Zr Ir Ir Ir Zr Ir Ir Ir Zr Ir Ir Ir Zr Ir Ir Ir Zr Ir Ir Ir Zr Ir Ir Ir Zr Ir Ir Ir", "substrate_atoms": 40, "positions_from_the_learned_potential_A": [[6.85, 0.0, 7.19], [1.7, 2.43, 7.3], [6.85, 2.43, 9.76], [1.71, 0.0, 9.57], [0.0, 0.0, 12.06], [1.71, 2.43, 12.06], [0.15, 2.29, 14.41], [1.91, 9.66, 14.79], [6.77, 9.59, 16.91], [1.71, 2.37, 17.06], [6.85, 4.85, 7.19], [1.7, 7.28, 7.3], [6.85, 7.28, 9.76], [1.71, 4.85, 9.57], [0.0, 4.85, 12.06], [1.71, 7.28, 12.06], [0.1, 7.35, 14.44], [1.52, 4.83, 14.85], [6.37, 4.3, 17.6], [1.69, 7.24, 17.12], [3.42, 0.0, 7.19], [5.13, 2.43, 7.3], [3.42, 2.43, 9.76], [5.14, 0.0, 9.57], [3.43, 0.0, 12.06], [5.14, 2.43, 12.06], [3.26, 2.52, 14.39], [5.11, 9.64, 14.43], [3.93, 0.41, 17.58], [5.11, 2.39, 16.36], [3.42, 4.85, 7.19], [5.13, 7.28, 7.3], [3.42, 7.28, 9.76], [5.14, 4.85, 9.57], [3.43, 4.85, 12.06], [5.14, 7.28, 12.06], [3.33, 7.13, 14.44], [5.18, 4.86, 14.45], [3.57, 4.96, 16.98], [5.16, 7.27, 16.55], [6.27, 8.84, 31.21], [3.98, 0.75, 31.13], [1.69, 9.65, 29.95], [6.27, 1.56, 29.95], [3.98, 0.75, 28.47], [6.27, 8.84, 28.54], [6.28, 1.55, 27.11], [1.69, 9.65, 27.11], [6.27, 8.84, 25.72], [3.98, 0.75, 25.72], [1.69, 9.65, 24.33], [6.27, 1.56, 24.33], [3.98, 0.75, 22.93], [6.27, 8.84, 22.93], [6.27, 1.56, 21.56], [1.69, 9.65, 21.56], [6.25, 8.87, 20.11], [3.98, 0.74, 20.15], [1.7, 9.61, 18.83], [6.25, 1.61, 18.8], [1.69, 2.37, 31.21], [6.27, 3.98, 31.13], [3.98, 3.18, 29.95], [1.7, 4.79, 29.95], [6.27, 3.99, 28.47], [1.7, 2.37, 28.54], [1.7, 4.79, 27.11], [3.97, 3.18, 27.11], [1.7, 2.37, 25.72], [6.27, 3.99, 25.72], [3.98, 3.18, 24.33], [1.7, 4.79, 24.33], [6.27, 3.99, 22.93], [1.7, 2.37, 22.95], [1.7, 4.79, 21.56], [3.98, 3.18, 21.56], [1.69, 2.38, 20.16], [6.27, 4.0, 20.15], [4.0, 3.13, 18.8], [1.7, 4.84, 18.83], [3.98, 5.6, 31.21], [1.69, 7.22, 31.13], [6.26, 6.41, 29.95], [3.98, 8.02, 29.95], [1.69, 7.22, 28.47], [3.98, 5.6, 28.54], [3.99, 8.02, 27.11], [6.26, 6.42, 27.11], [3.98, 5.6, 25.72], [1.7, 7.22, 25.72], [6.27, 6.41, 24.33], [3.98, 8.03, 24.33], [1.69, 7.22, 22.94], [3.98, 5.6, 22.94], [3.99, 8.02, 21.57], [6.26, 6.42, 21.57], [4.0, 5.58, 20.12], [1.69, 7.22, 20.18], [6.35, 6.44, 18.85], [3.9, 7.98, 18.85]], "relaxed_positions_A": [[6.85, 0.0, 7.19], [1.7, 2.43, 7.3], [6.85, 2.43, 9.76], [1.71, 0.0, 9.57], [0.0, 0.0, 12.06], [1.71, 2.43, 12.06], [0.16, 2.31, 14.36], [1.88, 9.68, 14.77], [6.79, 9.63, 16.87], [1.71, 2.39, 17.1], [6.85, 4.85, 7.19], [1.7, 7.28, 7.3], [6.85, 7.28, 9.76], [1.71, 4.85, 9.57], [0.0, 4.85, 12.06], [1.71, 7.28, 12.06], [0.11, 7.36, 14.4], [1.54, 4.82, 14.81], [6.4, 4.32, 17.53], [1.7, 7.24, 17.15], [3.42, 0.0, 7.19], [5.13, 2.43, 7.3], [3.42, 2.43, 9.76], [5.14, 0.0, 9.57], [3.43, 0.0, 12.06], [5.14, 2.43, 12.06], [3.26, 2.5, 14.35], [5.11, 9.65, 14.44], [3.87, 0.42, 17.53], [5.12, 2.39, 16.33], [3.42, 4.85, 7.19], [5.13, 7.28, 7.3], [3.42, 7.28, 9.76], [5.14, 4.85, 9.57], [3.43, 4.85, 12.06], [5.14, 7.28, 12.06], [3.32, 7.14, 14.41], [5.17, 4.86, 14.45], [3.53, 4.9, 16.92], [5.15, 7.27, 16.52], [6.27, 8.84, 31.2], [3.98, 0.76, 31.12], [1.69, 9.65, 29.94], [6.27, 1.56, 29.94], [3.98, 0.76, 28.47], [6.27, 8.84, 28.53], [6.28, 1.56, 27.11], [1.69, 9.66, 27.11], [6.27, 8.84, 25.72], [3.98, 0.76, 25.72], [1.7, 9.65, 24.32], [6.27, 1.57, 24.32], [3.98, 0.76, 22.94], [6.27, 8.85, 22.92], [6.27, 1.57, 21.54], [1.69, 9.65, 21.57], [6.25, 8.87, 20.14], [3.99, 0.73, 20.14], [1.71, 9.61, 18.85], [6.25, 1.63, 18.8], [1.7, 2.38, 31.2], [6.27, 3.99, 31.12], [3.98, 3.19, 29.94], [1.7, 4.8, 29.94], [6.27, 3.99, 28.47], [1.7, 2.37, 28.53], [1.7, 4.79, 27.11], [3.98, 3.19, 27.11], [1.7, 2.38, 25.72], [6.27, 3.99, 25.72], [3.98, 3.18, 24.32], [1.7, 4.8, 24.32], [6.27, 3.99, 22.94], [1.7, 2.38, 22.93], [1.71, 4.8, 21.57], [3.98, 3.18, 21.54], [1.7, 2.38, 20.18], [6.26, 4.02, 20.14], [4.01, 3.13, 18.8], [1.69, 4.85, 18.85], [3.98, 5.61, 31.2], [1.7, 7.23, 31.12], [6.26, 6.42, 29.94], [3.98, 8.03, 29.94], [1.69, 7.23, 28.47], [3.98, 5.61, 28.53], [3.99, 8.03, 27.11], [6.26, 6.42, 27.11], [3.98, 5.61, 25.72], [1.7, 7.23, 25.72], [6.27, 6.42, 24.32], [3.98, 8.03, 24.32], [1.7, 7.23, 22.95], [3.98, 5.61, 22.93], [3.99, 8.03, 21.56], [6.26, 6.43, 21.56], [4.0, 5.59, 20.15], [1.69, 7.23, 20.17], [6.35, 6.45, 18.83], [3.9, 7.99, 18.83]], "largest_force_eV_per_A": 0.016}, "run_times": ["structure search with the learned potential PET-MAD and D3 (100 atoms): 173 s on 16 vCPUs (AMD EPYC).", "r²SCAN+rVV10 relaxation of a slab in our DFT code, 5 runs (40 to 100 atoms): 61 to 295 s each on 16 vCPUs (AMD EPYC, Intel Xeon).", "r²SCAN+rVV10 single point of a slab in our DFT code, 5 runs (40 to 100 atoms): 69 to 471 s each on 16 vCPUs (AMD EPYC, Intel Xeon)."]}